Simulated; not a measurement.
{"formula": "NiIr", "space_group": "C2/m", "property": "Bader charges", "method": {"name": "r²SCAN, with Bader's analysis of the density", "program": "our DFT code", "known_error": "In our tests on over 100 crystals, our DFT code's and VASP's mean charges of an element differed by 0.01 e in the median, and by about 0.3 e at most, in perchlorates, where our DFT code's match a calculation with all the electrons."}, "notes": ["A Bader charge is not an oxidation state: in a salt it's usually smaller, and in an alloy it also counts how the atoms share the space.", "Our own script averages the atoms' charges, and gives any maximum of the density on a bond between two like atoms of a non-metal or metalloid to those atoms.", "Electrons between the atoms, as in an electride, count as an atom's unless the density has a maximum there.", "The values leave out spin–orbit coupling."], "values": {"mean_charges_e": {"Ni": 0.23, "Ir": -0.23}, "mean_basin_volumes_Å3": {"Ni": 9.9, "Ir": 15.0}}, "structure": {"cell": {"a": 8.653, "b": 2.677, "c": 4.375, "beta": 100.74}, "sites": [["Ni", "4i", 0.1258, 0, 0.3843], ["Ir", "4i", 0.3752, 0, 0.1208]], "relaxed_in": "r²SCAN", "starting_structure": "a calculated one from the Alexandria database"}, "ground_state": {"method": "r²SCAN", "program": "our DFT code", "energy_above_hull_meV_per_atom": 27, "magnetic_order": "none"}, "notes_on_the_results": {"notes": ["The remaining notes are on the crystal's structure and ground state.", "The crystal lies 27 meV per atom above another structure of this formula, one from Alexandria in space group I4_1/amd."]}, "run_times": {"this_property": ["Our DFT code, r²SCAN single point with Bader charges (4 atoms, 4,320 k-points): 18 s on 16 vCPUs (AMD EPYC)."]}}